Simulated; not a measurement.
{"title": "AlCl₃(g) → AlCl₂* + Cl*, at two top atoms that face each other across a trough (bare In and bare N) on InN(10-10)", "sort": "dissociative adsorption", "process": "epitaxy on InN from the vapour, or its doping, pretreatment or contamination", "equation": "AlCl₃(g) → AlCl₂* + Cl*", "surface": "InN(10-10): the unreconstructed m-plane. It is clean. The site is two top atoms that face each other across a trough (In and N), which are bare. In the equation, * marks a group on the surface.", "molecules": ["aluminium trichloride"], "series": [{"series": "dissociative adsorption, as the crystal changes (reaction: AlCl₃(g) → AlCl₂* + Cl*; face: (10-10); cover of the other sites: none; site: two top atoms that face each other across a trough)", "what_changes": "the crystal", "here": "InN, at two top atoms that face each other across a trough (bare In and bare N)"}, {"series": "dissociative adsorption, as the reaction changes (crystal: InN; face: (10-10); cover of the other sites: none; at two top atoms that face each other across a trough (bare In and bare N))", "what_changes": "the reaction", "here": "AlCl₃(g) → AlCl₂* + Cl*"}, {"series": "dissociative adsorption, as the site changes (reaction: AlCl₃(g) → AlCl₂* + Cl*; crystal: InN; face: (10-10); cover of the other sites: none)", "what_changes": "the site", "here": "at two top atoms that face each other across a trough (bare In and bare N)"}], "method": {"slab": "The slab has 6 atomic layers, and was built at the bulk's r²SCAN+rVV10 lattice constants. Its lowest two layers are held, as is the underside's ending of H. The top's reconstruction and cover were chosen, and weren't tested against others. For this record DFT relaxed all but the 48 held atoms of the slab's 112 (In₄₈N₄₈H₁₆), in a periodic cell of 14.15 by 11.41 Å at 90° (1.61 nm²) that is 25 Å high.", "dft": "Plane-wave PAW DFT in our DFT code, with a cutoff of 510 eV (around which the plane waves fade out), a 2×2 mesh of k-points shifted from Γ by 0.5 and 0.5 of a step, Gaussian smearing of 0.02 eV and a dipole correction. Each gas is one molecule in a box, at the same cutoff. Structures were converged on r²SCAN+rVV10's own forces, to 0.03 eV/Å unless a doubt says otherwise, by our optimiser, in which a learned potential only chooses the next point. Each energy is then a single point with a search for lower electronic states, magnetic ones included. The values in HSE06-D3(BJ), rev-vdW-DF2 and RPBE are such single points on r²SCAN+rVV10's structures, and not those methods' own minima or saddles. RPBE has no dispersion term, so can put a state that dispersion binds, as it does a large adsorbed molecule, far too high.", "search": "Paths were searched with the potential PET-MAD (PET-MAD-S 1.6, learned from r²SCAN without spin), with D3(BJ) added. From 2 choices of reacting atoms it relaxed 103 poses with the bonds half made, tried to climb from 17 of them to saddles, and drove the bonds from 26 other starts, and found 18 paths, repeats included. The choices were of these sorts: AlCl₂ goes to the In atom and Cl to the N atom; AlCl₂ goes to the N atom and Cl to the In atom. 2 of the lowest paths were then tried in DFT. The record gives one that runs downhill from the gas if there is one, and otherwise the lowest, preferring those without side reactions. Each saddle has a negative curvature in DFT, and was followed down on both sides. A lower path, or another reaction altogether, may exist. Any barrier between the gas and the path's start wasn't searched for in DFT.", "zero_point_terms": "They are harmonic, from the vibrations of 12 atoms at and around the reacting bonds, with all the others held. Each is for r²SCAN+rVV10's own states, and needn't suit a method whose value is between others.", "warnings": "The optimiser's points go through the program's interface for dynamics, which can warn of a trajectory's energy whenever the search jumps to an unrelated structure. A real change of electronic state at a given structure shows against its single point, and is then listed as a doubt."}, "known_errors": ["This sort of step missed our check against measurements. Against 3 measured activation energies of hydrides' and HCl's sticking on Si(001) and Ge(001), with zero-point terms added and the lowest of our mechanisms for each, r²SCAN+rVV10 was off by 0.33 eV on average (98% of their mean size), and too low in each. On the same structures the error was 0.26 eV (77%) in HSE06-D3(BJ), 0.21 eV (62%) in rev-vdW-DF2, 0.19 eV (57%) in RPBE. An apparent activation energy of sticking is only a rough measure of the saddle's energy from the gas.", "In 94 random steps of this kind, a second search with two to four times the tries found a path more than 0.1 eV lower, or one with no barrier, in 6, where barriers averaged 1.0 eV. Six slower ones hadn't ended, and neither search can find a mechanism that wasn't among its routes.", "On our structures, mostly of non-metals, VASP's single points repeated 133 of r²SCAN+rVV10's barriers to 0.008 eV on average (1% of their mean size), and 159 reaction energies to 0.012 eV (1%). A finer k-mesh moved such values by under 0.01 eV on average (under 1%), and by 0.17 eV at most.", "Energies are electronic ones, extrapolated to no smearing, with no zero-point, thermal or entropy terms and no spin–orbit coupling. They hold for this slab and coverage, and the slab's size wasn't varied for this case."], "reacting_bonds": {"site_and_mechanism": "AlCl₂ goes to the N atom and Cl to the In atom", "bonds_to_form": ["Al113–N14", "Cl114–In2"], "bonds_to_break": ["Al113–Cl114"]}, "outcome": "Two saddles were found on the path.", "values": [{"quantity": "barrier", "definition": "The energy of saddle 1 less that of the path's start. It's the path's largest rise from a minimum to a later saddle.", "eV": {"r²SCAN+rVV10": 0.42, "HSE06-D3(BJ)": 0.46, "rev-vdW-DF2": 0.37, "RPBE": 0.45}, "agreement": "The slab's 3 methods with dispersion span 0.09 eV, or 21% of r²SCAN+rVV10's value.", "zero_point_term_to_add_eV": {"r²SCAN+rVV10": -0.02}}, {"quantity": "saddle's energy from the gas", "definition": "The energy of saddle 1 less that of the reactants apart. It's negative where the saddle lies below the gas's level.", "eV": {"r²SCAN+rVV10": -3.4, "HSE06-D3(BJ)": -3.61, "rev-vdW-DF2": -2.99, "RPBE": -1.94}, "agreement": "The slab's 3 methods with dispersion agree on the sign, and span 0.62 eV, or 18% of r²SCAN+rVV10's value. RPBE, without dispersion, has the same sign as r²SCAN+rVV10.", "zero_point_term_to_add_eV": {"r²SCAN+rVV10": 0.03}}, {"quantity": "reverse barrier", "definition": "The energy of saddle 1 less that of the path's end. It's the largest such rise on the way back from the path's end.", "eV": {"r²SCAN+rVV10": 0.59, "HSE06-D3(BJ)": 0.54, "rev-vdW-DF2": 0.53, "RPBE": 0.61}, "agreement": "The slab's 3 methods with dispersion span 0.06 eV, or 10% of r²SCAN+rVV10's value.", "zero_point_term_to_add_eV": {"r²SCAN+rVV10": 0.0}}, {"quantity": "adsorption energy", "definition": "The energy of the path's start less that of the reactants apart. It's negative where the gas binds, before it reacts. Only places near the reacting sites were searched.", "eV": {"r²SCAN+rVV10": -3.82, "HSE06-D3(BJ)": -4.07, "rev-vdW-DF2": -3.36, "RPBE": -2.39}, "agreement": "The slab's 3 methods with dispersion agree on the sign, and span 0.71 eV, or 19% of r²SCAN+rVV10's value. RPBE, without dispersion, has the same sign as r²SCAN+rVV10.", "zero_point_term_to_add_eV": {"r²SCAN+rVV10": 0.04}}, {"quantity": "reaction energy", "definition": "The energy of the path's end less that of the reactants apart. It's negative where the step releases energy. The product is the minimum in which this path ends, and may not be the lowest.", "eV": {"r²SCAN+rVV10": -3.99, "HSE06-D3(BJ)": -4.15, "rev-vdW-DF2": -3.52, "RPBE": -2.55}, "agreement": "The slab's 3 methods with dispersion agree on the sign, and span 0.63 eV, or 16% of r²SCAN+rVV10's value. RPBE, without dispersion, has the same sign as r²SCAN+rVV10.", "zero_point_term_to_add_eV": {"r²SCAN+rVV10": 0.03}}], "rate_constants": {"about": "log₁₀ of rates in s⁻¹ over one saddle at one site, by harmonic transition-state theory. Each takes its method's energies, and r²SCAN+rVV10's quantum vibrations of the atoms that the zero-point terms cover, with those under 50 cm⁻¹ raised to that. The spread is that of the methods with dispersion. It isn't the whole error, since tunnelling, other paths, anharmonic motion and the other atoms' entropy are left out. None is given where a barrier is too low for the theory, or from a molecule that the method binds by under 3kT. They haven't been checked against measurements, and aren't rates of growth or etching.", "tables": [{"of": "From the path's start over saddle 1. The molecule can desorb instead, so this doesn't rank gases by how readily they react.", "rates": [{"celsius": 400, "log10_per_second": {"r²SCAN+rVV10": 9.2, "HSE06-D3(BJ)": 8.8, "rev-vdW-DF2": 9.5, "RPBE": 8.9}, "spread_in_decades": 0.7}, {"celsius": 550, "log10_per_second": {"r²SCAN+rVV10": 9.7, "HSE06-D3(BJ)": 9.5, "rev-vdW-DF2": 10.0, "RPBE": 9.5}, "spread_in_decades": 0.5}, {"celsius": 700, "log10_per_second": {"r²SCAN+rVV10": 10.1, "HSE06-D3(BJ)": 9.9, "rev-vdW-DF2": 10.3, "RPBE": 9.9}, "spread_in_decades": 0.4}]}, {"of": "Backwards from the path's end over saddle 1.", "rates": [{"celsius": 400, "log10_per_second": {"r²SCAN+rVV10": 7.5, "HSE06-D3(BJ)": 7.9, "rev-vdW-DF2": 8.0, "RPBE": 7.4}, "spread_in_decades": 0.5}, {"celsius": 550, "log10_per_second": {"r²SCAN+rVV10": 8.3, "HSE06-D3(BJ)": 8.7, "rev-vdW-DF2": 8.7, "RPBE": 8.2}, "spread_in_decades": 0.4}, {"celsius": 700, "log10_per_second": {"r²SCAN+rVV10": 8.9, "HSE06-D3(BJ)": 9.2, "rev-vdW-DF2": 9.2, "RPBE": 8.8}, "spread_in_decades": 0.3}]}]}, "states": {"about": "All of these are r²SCAN+rVV10's, unless a key names another method. An atom's number is its place in the cell, and a bonded neighbour is any atom within about 1.3 times the sum of the covalent radii, which at a saddle can be a mere contact. Energies count from the surface before the step, with any arriving gas far away. An imaginary wavenumber is from DFT's curvature along a direction that the optimiser's model gave, so its size is a lower limit. A slab's gap and edges are those of the whole thin slab at its k-points, surface states and underside included, so they aren't the material's own. Those points omit Γ, so they can overstate even the slab's gap, and serve only to compare states. Where a molecule has no bound empty level, its LUMO is a state of its box. The dipole is the whole cell's, and is positive where its positive end is on top.", "in_order": [{"state": "the surface before the step", "is": "a minimum", "bonded_neighbours_Å": {"In2": "N6 2.04, N23 2.12, N22 2.12", "N14": "In10 2.04, In18 2.11, In19 2.11"}, "bader_charges_e": {"In2": 1.42, "N14": -1.45}, "gap_eV": {"r²SCAN+rVV10": 1.18, "HSE06-D3(BJ)": 1.8}, "band_edges_from_the_vacuum_eV": {"r²SCAN+rVV10": {"highest_filled": -5.43, "lowest_empty": -4.24}, "HSE06-D3(BJ)": {"highest_filled": -5.75, "lowest_empty": -3.95}}, "dipole_e_Å": 0.51}, {"state": "the arriving gas", "is": "a molecule of AlCl₃", "lengths_Å": {"Al113–Cl114": 2.07}, "bonded_neighbours_Å": {"Al113": "Cl115 2.07, Cl116 2.07, Cl114 2.07", "Cl114": "Al113 2.07"}, "bader_charges_e": {"Al113": 2.44, "Cl114": -0.81}, "homo_lumo_gap_eV": {"r²SCAN+rVV10": 6.51, "HSE06-D3(BJ)": 7.14}}, {"state": "the path's start", "is": "a minimum", "energy_eV": -3.82, "lengths_Å": {"Al113–N14": 1.82, "Cl114–In2": 2.78, "Al113–Cl114": 2.22}, "bonded_neighbours_Å": {"In2": "N6 2.06, N23 2.14, N22 2.15, Cl114 2.78", "N14": "Al113 1.82, In10 2.14, In18 2.15, In19 2.18", "Al113": "N14 1.82, Cl115 2.11, Cl114 2.22, Cl116 2.24", "Cl114": "Al113 2.22, In2 2.78"}, "bader_charges_e": {"In2": 1.51, "N14": -1.83, "Al113": 2.47, "Cl114": -0.8, "sum over the atoms from the gas": 0.06}, "gap_eV": {"r²SCAN+rVV10": 1.15, "HSE06-D3(BJ)": 1.79}, "dipole_e_Å": 0.11, "other_bonds_since_the_reactants": "In10–Cl116 formed"}, {"state": "saddle 1", "is": "a saddle", "energy_eV": -3.4, "lengths_Å": {"Al113–N14": 1.88, "Cl114–In2": 2.66, "Al113–Cl114": 2.31}, "angles_deg": {"Cl114–Al113–N14": 94, "Al113–Cl114–In2": 92}, "imaginary_wavenumber_per_cm": 95, "bonded_neighbours_Å": {"In2": "N6 2.06, N23 2.15, N22 2.17, Cl114 2.66", "N14": "Al113 1.88, In10 2.11, In18 2.18, In19 2.20", "Al113": "N14 1.88, Cl116 2.17, Cl115 2.31, Cl114 2.31", "Cl114": "Al113 2.31, In2 2.66"}, "bader_charges_e": {"In2": 1.53, "N14": -1.78, "Al113": 2.46, "Cl114": -0.76, "sum over the atoms from the gas": 0.11}, "gap_eV": {"r²SCAN+rVV10": 1.07, "HSE06-D3(BJ)": 1.7}, "dipole_e_Å": 0.14, "other_bonds_since_the_reactants": "In1–Cl115 formed"}, {"state": "intermediate 1", "is": "a minimum", "energy_eV": -3.62, "lengths_Å": {"Al113–N14": 1.99, "Cl114–In2": 2.57, "Al113–Cl114": 2.46}, "other_bonds_since_the_reactants": "In1–Cl115 and N13–Al113 formed"}, {"state": "saddle 2", "is": "a saddle", "energy_eV": -3.61, "lengths_Å": {"Al113–N14": 1.96, "Cl114–In2": 2.49, "Al113–Cl114": 2.75}, "angles_deg": {"Cl114–Al113–N14": 79, "Al113–Cl114–In2": 95}, "imaginary_wavenumber_per_cm": 65, "bonded_neighbours_Å": {"In2": "N6 2.07, N23 2.17, N22 2.19, Cl114 2.49", "N14": "Al113 1.96, In10 2.10, In18 2.18, In19 2.24", "Al113": "N14 1.96, N13 1.97, Cl116 2.19, Cl115 2.34, Cl114 2.75", "Cl114": "In2 2.49, Al113 2.75"}, "bader_charges_e": {"In2": 1.56, "N14": -1.72, "Al113": 2.47, "Cl114": -0.7, "sum over the atoms from the gas": 0.2}, "gap_eV": {"r²SCAN+rVV10": 1.0, "HSE06-D3(BJ)": 1.62}, "dipole_e_Å": 0.02, "other_bonds_since_the_reactants": "In1–Cl115 and N13–Al113 formed"}, {"state": "the path's end", "is": "a minimum", "energy_eV": -3.99, "lengths_Å": {"Al113–N14": 1.91, "Cl114–In2": 2.66, "Al113–Cl114": 4.7}, "bonded_neighbours_Å": {"In2": "N6 2.07, N23 2.16, N22 2.21, Cl114 2.66", "N14": "Al113 1.91, In10 2.12, In18 2.21, In19 2.29", "Al113": "N13 1.90, N14 1.91, Cl115 2.16, Cl116 2.22", "Cl114": "In3 2.62, In2 2.66"}, "bader_charges_e": {"In2": 1.56, "N14": -1.76, "Al113": 2.48, "Cl114": -0.64, "sum over the atoms from the gas": 0.21}, "gap_eV": {"r²SCAN+rVV10": 0.95, "HSE06-D3(BJ)": 1.57}, "dipole_e_Å": 0.08, "other_bonds_since_the_reactants": "In3–Cl114, In9–Cl116 and N13–Al113 formed"}]}, "structures": {"about": "Positions in Å of the reacting groups and the atoms that hold them, with the vacuum along +z. The slab is periodic in its plane, so two bonded atoms may be printed a cell apart. The minima and saddles are r²SCAN+rVV10's.", "the path's start": "In1 1.78 2.98 14.57; In2 5.35 2.96 14.71; In3 8.83 2.98 14.55; N6 5.32 5.01 14.83; In9 1.77 -2.72 14.56; In10 5.35 -2.83 14.66; N13 1.75 -0.70 14.75; N14 5.27 -0.69 14.78; In18 3.47 -0.01 13.80; In19 7.10 -0.01 13.81; N22 3.58 2.13 13.82; N23 7.07 2.12 13.73; Al113 5.26 -0.41 16.58; Cl114 6.21 1.56 16.96; Cl115 3.44 -0.32 17.65; Cl116 6.22 -2.33 17.21", "saddle 1": "In1 1.83 2.91 14.75; In2 5.32 2.95 14.74; In3 8.84 3.01 14.55; N6 5.30 5.00 14.84; In9 1.80 -2.73 14.54; In10 5.23 -2.72 14.63; N13 1.95 -0.70 14.79; N14 5.09 -0.61 14.75; In18 3.45 0.03 13.47; In19 7.04 0.01 13.92; N22 3.58 2.15 13.73; N23 7.07 2.14 13.78; Al113 4.08 -0.08 16.24; Cl114 5.64 1.48 16.93; Cl115 2.46 1.43 16.89; Cl116 4.00 -1.90 17.42", "saddle 2": "In1 1.82 2.92 14.76; In2 5.30 2.92 14.82; In3 8.83 3.00 14.56; N6 5.29 4.99 14.83; In9 1.83 -2.75 14.57; In10 5.23 -2.74 14.59; N13 2.05 -0.68 14.77; N14 5.00 -0.65 14.79; In18 3.53 0.08 13.36; In19 6.98 0.00 14.00; N22 3.56 2.17 13.73; N23 7.05 2.13 13.81; Al113 3.51 -0.29 16.02; Cl114 5.39 1.52 16.88; Cl115 2.20 1.44 16.90; Cl116 3.55 -2.06 17.30", "the path's end": "In1 1.84 2.99 14.64; In2 5.40 2.95 14.81; In3 8.72 2.93 14.78; N6 5.30 5.01 14.81; In9 1.83 -2.79 14.59; In10 5.26 -2.77 14.57; N13 2.02 -0.69 14.82; N14 5.03 -0.69 14.89; In18 3.56 0.09 13.44; In19 7.01 0.00 13.98; N22 3.61 2.19 13.76; N23 7.04 2.10 13.69; Al113 3.49 -0.57 16.02; Cl114 7.10 2.35 16.76; Cl115 3.34 1.28 17.13; Cl116 3.41 -2.51 17.09"}, "run_times": ["relaxations with the learned potential PET-MAD and D3(BJ) (112 atoms): 45 s on 8 vCPUs (AMD EPYC).", "search for the step's paths with the learned potential PET-MAD and D3(BJ) (116 atoms): 3,367 s on 16 vCPUs (Intel Xeon).", "r²SCAN+rVV10 relaxation in our DFT code, with the learned potential PET-MAD choosing the steps, 4 runs (112 to 116 atoms): 50 to 569 s each on 16 vCPUs (AMD EPYC, Intel Xeon).", "r²SCAN+rVV10 single point in our DFT code, with a search for lower electronic states, 9 runs (112 to 116 atoms): 121 to 316 s each on 16 vCPUs (AMD EPYC, Intel Xeon).", "r²SCAN+rVV10 relaxation of a molecule in our DFT code, with the learned potential PET-MAD choosing the steps (4 atoms): 15 s on 8 vCPUs (AMD EPYC).", "r²SCAN+rVV10 single point of a molecule in our DFT code, with a search for lower electronic states (4 atoms): 17 s on 8 vCPUs (AMD EPYC).", "r²SCAN+rVV10 search for saddles and their ends in our DFT code, with the learned potential PET-MAD choosing the steps (116 atoms): 1,835 s on 16 vCPUs (Intel Xeon).", "rev-vdW-DF2 single point of a molecule in our DFT code, with a search for lower electronic states (4 atoms): 14 s on 8 vCPUs (AMD EPYC).", "RPBE single point of a molecule in our DFT code, with a search for lower electronic states (4 atoms): 5 s on 8 vCPUs (AMD EPYC).", "HSE06-D3(BJ) single point of a molecule in our DFT code, with a search for lower electronic states (4 atoms): 14 s on 8 vCPUs (AMD EPYC).", "rev-vdW-DF2 single point in our DFT code, with a search for lower electronic states (112 atoms): 107 s on 16 vCPUs (AMD EPYC).", "RPBE single point in our DFT code, with a search for lower electronic states (112 atoms): 62 s on 16 vCPUs (AMD EPYC).", "HSE06-D3(BJ) single point in our DFT code, with a search for lower electronic states (112 atoms): 29 s on one H200.", "rev-vdW-DF2 single points on 4 structures in our DFT code, with a search for lower electronic states (116 atoms): 1,160 s on 16 vCPUs (Intel Xeon).", "RPBE single points on 4 structures in our DFT code, with a search for lower electronic states (116 atoms): 1,084 s on 16 vCPUs (Intel Xeon).", "HSE06-D3(BJ) single points on 4 structures in our DFT code, with a search for lower electronic states (116 atoms): 122 s on one H100.", "r²SCAN+rVV10 force constants by finite differences in our DFT code, 5 runs (112 to 116 atoms): 1,826 to 2,746 s each on 16 vCPUs (Intel Xeon).", "r²SCAN+rVV10 force constants by finite differences in our DFT code (4 atoms): 72 s on 8 vCPUs (AMD EPYC)."]}